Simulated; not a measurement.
{"formula": "Y3Pd3Ga", "space_group": "C2/m", "property": "optical response and colour of a metal", "method": {"name": "r²SCAN", "program": "dft", "known_error": "In our tests on 21 metals, its reflectance near 633 nm missed the measured one by 4 percentage points in the median, but by 19 to 28 in copper, TiN and AuAl₂, and in an earlier test by 38 in VN."}, "notes": ["The spectrum is that of independent particles, without local fields or spin–orbit coupling. The free electrons' damping isn't calculated, but taken as 0.1 eV. The transitions between bands are smeared by 0.1 eV, and their lifetimes, which would smooth peaks and dips, are left out.", "A reflectance is a flat surface's at normal incidence, and the colour is that of its mirror reflection in daylight. They and ε are means over polarisations. The film is free-standing and has that mean ε, and the sunlight is AM1.5G. The sphere is far smaller than the wavelength, and a value for a range is a mean over photon energy.", "The lowest plasmon is taken as the first energy at which ε₁ rises through zero with an ε₂ under 2, or under 5 if that zero is sharp. The strongest peak of energy loss can lie far higher. Over 8 eV ε₁ often grazes zero, so the plasmon can be many eV wide, and another zero could have counted. Its energy hasn't been tested against measurement."], "values": {"unscreened_plasma_energy_of_free_electrons_eV": 3.12, "least_unscreened_plasma_energy_over_polarisations_eV": 2.06, "polarisation_of_plasmon_and_onset": "in the direction in which the crystal conducts best", "lowest_plasmon_eV": 12.45, "interband_onset_eV": null, "reflectance_percent": {"450 nm": 42, "550 nm": 52, "633 nm": 58, "650 nm": 58}, "permittivity_at_633_nm": {"ε1": -5.9, "ε2": 15}, "interband_ε2": {"0.5 eV": 77, "0.75 eV": 48, "1 eV": 35, "1.25 eV": 26, "1.5 eV": 20, "2 eV": 14, "3 eV": 9.1, "5 eV": 6.4}, "plasmonic_quality_−ε1/ε2_at_633_nm": 0.39, "colour_CIELAB": {"L*": 77, "a*": 2, "b*": 10, "C*": 10}, "sunlight_absorbed_by_an_opaque_piece_percent": 41, "daylight_through_a_10_nm_film_percent": 35, "width_of_hyperbolic_range_eV": 0.0, "absorption_of_a_small_sphere_in_water_um2_per_um3": {"400 to 700 nm": 23, "700 to 1350 nm": 6.1}, "mean_interband_ε2_from_800_to_2500_nm": 38}, "structure": {"cell": {"a": 10.526, "b": 3.883, "c": 15.297, "beta": 106.74}, "sites": [["Y", "4i", 0.0111, 0, 0.3842], ["Y", "4i", 0.1054, 0, 0.9243], ["Y", "4i", 0.2332, 0, 0.2248], ["Pd", "4i", 0.3502, 0, 0.4674], ["Pd", "4i", 0.3831, 0, 0.9248], ["Pd", "4i", 0.4802, 0, 0.7684], ["Ga", "4i", 0.2736, 0, 0.6185]], "relaxed_in": "r²SCAN", "starting_structure": "a calculated one from the Alexandria database"}, "ground_state": {"method": "r²SCAN", "program": "dft", "energy_above_hull_meV_per_atom": 46, "magnetic_order": "none"}, "notes_on_the_results": {"notes": ["The free electrons' plasma energy is 3.12 eV (3.9 along b, 3.2 at 38° from c and 2.1 at 21° from a). The plasmon is given for light polarised in the direction in which the crystal conducts best. That polarisation's ε₁ first rises through zero at 3.64 eV, but with an ε₂ of 7.1 that is too damped to count as a plasmon. The lowest zero that is sharp, or has little loss, is the plasmon at 12.45 eV.", "For light polarised in the direction in which the crystal conducts best, the ε₂ of the transitions between bands is already over 1 at 0.3 eV, the lowest energy that is looked at, so no onset is given. A clear window, in which it stays under 1 just above the plasmon, is looked for only where the plasmon lies under 5 eV.", "At 633 nm, depending on the polarisation, the reflectance runs from 53 to 61%, a contrast of 8 points.", "The absorption of a small sphere of it in water has no strong, clear peak between 0.5 and 5 eV, but rises to 77 μm² per μm³ by 5 eV. The sphere's plasmon needs ε₁ near −3.5 and a small ε₂.", "From 2.51 eV to 4.26 eV, ε₁ is negative for one polarisation and positive for another, and that is the widest of several such stretches. But to count as hyperbolic it has to be larger in size than ε₂ in both, and no such range is 0.05 eV wide. Within that stretch it comes nearest at 2.76 eV, where ε is −1.9 + 9.3i at 4° from a and 1.6 + 7.9i nearly perpendicular to the ab plane."]}, "run_times": {"this_property": ["r²SCAN single point with independent-particle optics (14 atoms, 225 k-points, 248 bands, k·p interpolation between the k-points): 87 s on 16 vCPUs (AMD EPYC)."]}}